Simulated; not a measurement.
{"formula": "CePt2", "space_group": "Fd-3m", "property": "relaxed structure and ground state", "method": {"name": "B3LYP", "program": "dft", "in_general": "The crystal is relaxed with density functional theory in a plane-wave PAW code, using B3LYP, a hybrid functional that was fitted to molecules, with a fifth of exact exchange, with spin. DFT starts from a learned potential's guess (PET-MAD or PET-OMat) where that lies near the starting structure, and from the starting structure too where the guess goes far. A few collinear magnetic orders are tried wherever a moment survives, and the relaxation keeps the starting symmetry unless such an order lowers it. All this is at 0 K, for perfectly ordered crystals, without zero-point energy, spin–orbit coupling, a Hubbard U or long-range dispersion forces. Here r²SCAN relaxes each crystal first and searches its magnetic orders. B3LYP then relaxes it again on a coarser k-mesh, and its energy is corrected to the usual mesh by the change that r²SCAN shows between the two. In HSE06, where we tested it, that leaves an error of about 2 meV per atom in an insulator, and up to 20 in a metal. Where both functionals give a crystal no moments and a gap of over 0.15 eV, and r²SCAN shows that the coarser mesh displaces its structure, that is corrected in the same way.", "caveats": ["Elemental Ce has several states of the f electrons in B3LYP, and we haven't checked that the lowest is found. So a formation energy is less sure than usual."]}, "notes": ["Ce's 4f electrons are in the valence. Functionals often place such levels poorly, and we haven't tested B3LYP on them.", "Elemental Ce has several states of the f electrons in B3LYP, and we haven't checked that the lowest is found. So a formation energy is less sure than usual."], "structure": {"origin_choice": 2, "cell": {"a": 7.905}, "sites": [["Ce", "8a", 0.125, 0.125, 0.125], ["Pt", "16d", 0.5, 0.5, 0.5]], "relaxed_in": "B3LYP", "starting_structure": "a calculated one from the Materials Project", "before_relaxation": {"space_group": "Fd-3m", "origin_choice": 2, "cell": {"a": 7.762}, "sites": [["Ce", "8a", 0.125, 0.125, 0.125], ["Pt", "16d", 0.5, 0.5, 0.5]]}}, "values": {"volume_Å3_per_atom": 20.58, "density_g_per_cm3": 14.26, "formation_energy_eV_per_atom": -1.273, "band_gap_eV": 0.0, "magnetic_order": "ferromagnetic", "net_spin_moment_μB_per_formula_unit": 1.05, "largest_atomic_spin_moment_μB": 1.02}, "notes_on_the_results": {"notes": ["Relaxed CePt₂: space group Fd-3m, 6 atoms in the primitive cell, 20.58 Å³ per atom, 14.26 g/cm³", "Neighbours: Ce has 12 Pt at 3.28 Å and 4 Ce at 3.42 Å. Pt has 6 Pt at 2.79 Å and 6 Ce at 3.28 Å [icosahedron].", "Formation energy: −1.273 eV per atom, from double hcp Ce (space group P6_3/mmc, ferromagnetic in the lowest state that our search found in B3LYP; B3LYP puts this form 18 meV per atom lower than fcc Ce) and fcc Pt (space group Fm-3m, ferromagnetic in the lowest state that our search found in B3LYP, unlike the real metal).", "Magnetism: ferromagnetic, with a net moment of 1.05 μB per formula unit (μ₀M = 0.199 T). The moments within atomic spheres, whose radii are about 0.4 of each atom's shortest bond and so grow with it, are Ce 1.02 μB. r²SCAN searched the magnetic orders from seven collinear starts, and its best with opposed spins was then relaxed in B3LYP too. In B3LYP that lies 154 meV per Ce above parallel spins, give or take 150 on these k-meshes. In r²SCAN itself, the best order with opposed spins lies 8.2 meV per Ce above parallel spins.", "The d or f electrons can settle in several states. Started with a U on them, they end 367 meV per atom lower than from the usual start, before B3LYP moves any atom, and that state is given. The U itself isn't in the result.", "B3LYP began from r²SCAN's result, and ran on a coarser k-mesh. r²SCAN doesn't end in one state on that mesh and on the usual one, so it can't correct the energy for that mesh, which may leave it off by up to 50 meV per atom.", "r²SCAN had relaxed the crystal to 19.48 Å³ per atom.", "Band gap (B3LYP): none, so it is a metal."]}, "run_times": {"this_calculation": ["r²SCAN single point, 11 runs: from 8 s (6 atoms, 7×7×7 k-mesh, light settings) to 75 s (12 atoms, 64 k-points, spin-polarised) on 4 vCPUs (AMD EPYC), summing to 8.0 min.", "r²SCAN single point, 7 runs (spin-polarised): from 20 s (12 atoms, 256 k-points, light settings) to 7.2 min (24 atoms, 108 k-points, light settings) on 16 vCPUs (AMD EPYC), summing to 21 min.", "r²SCAN relaxation (6 atoms, 7×7×7 k-mesh, spin-polarised, 5 steps): 77 s on 4 vCPUs (AMD EPYC).", "r²SCAN relaxation (12 atoms, 512 k-points, spin-polarised, 6 steps): 5.5 min on 16 vCPUs (AMD EPYC).", "B3LYP single point, 5 runs (spin-polarised): from 35 s (6 atoms, 128 k-points) to 9.3 min (12 atoms, 64 k-points) on 16 vCPUs, summing to 16 min.", "PBEsol+U single point, 4 runs (spin-polarised): from 4 s (6 atoms, 3×3×3 k-mesh) to 2.2 min (12 atoms, 16 k-points) on 4 vCPUs (AMD EPYC), summing to 2.7 min.", "PBEsol+U search for the lowest filling of the orbitals, 2 runs (spin-polarised, light settings): 7 s (6 atoms, 3×3×3 k-mesh) and 51 s (12 atoms, 16 k-points) on 4 vCPUs (AMD EPYC).", "PBEsol+U single point, with its SCF unconverged (12 atoms, 16 k-points, spin-polarised): 37 s on 4 vCPUs (AMD EPYC).", "B3LYP relaxation, 2 runs (spin-polarised): 4.2 min (6 atoms, 128 k-points, 5 steps) and 14 min (12 atoms, 64 k-points, 6 steps) on 16 vCPUs.", "Together these used 17 vCPU-hours."]}}